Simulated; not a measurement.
{"formula": "(ClO2)NbF6", "space_group": "Pmmn", "property": "Bader charges", "method": {"name": "r²SCAN+rVV10, with Bader's analysis of the density", "program": "our DFT code", "known_error": "In our tests on over 100 crystals, our DFT code's and VASP's mean charges of an element differed by 0.01 e in the median, and by about 0.3 e at most, in perchlorates, where our DFT code's match a calculation with all the electrons."}, "notes": ["A Bader charge is not an oxidation state: in a salt it's usually smaller, and in an alloy it also counts how the atoms share the space.", "Our own script averages the atoms' charges, and gives any maximum of the density on a bond between two like atoms of a non-metal or metalloid to those atoms.", "The remaining notes are on the crystal's structure and ground state.", "In a wide-gap oxide of Ti, V, Nb, Ta, Mo or W, the gap in r²SCAN+rVV10 is typically 0 to 15% below the measured edge of absorption, by our tests."], "structure": {"origin_choice": 2, "cell": {"a": 7.01, "b": 7.129, "c": 5.702}, "sites": [["Nb", "2a", 0.25, 0.25, 0.009], ["Cl", "2b", 0.25, 0.75, 0.372], ["O", "4e", 0.25, 0.5806, 0.5008], ["F", "4e", 0.25, -0.0157, 0.0038], ["F", "4f", 0.055, 0.25, 0.2327], ["F", "4f", 0.0643, 0.25, 0.7535]], "relaxed_in": "r²SCAN+rVV10", "starting_structure": "a calculated one, made by putting other elements into a structure from the Materials Project or the Crystallography Open Database and relaxing it with the learned potential PET-OMat"}, "values": {"mean_charges_e": {"Nb": 3.16, "Cl": 2.48, "O": -0.86, "F": -0.65}, "mean_basin_volumes_Å3": {"Nb": 8.5, "Cl": 9.9, "O": 15.8, "F": 15.4}}, "ground_state": {"method": "r²SCAN+rVV10", "program": "our DFT code", "energy_above_hull_meV_per_atom": 0, "magnetic_order": "none"}, "run_times": {"this_property": ["Our DFT code, r²SCAN+rVV10 single point with Bader charges (20 atoms, 128 k-points): 46 s on 16 vCPUs (Intel Xeon)."]}}